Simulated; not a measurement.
{"formula": "NbVO4", "space_group": "C222_1", "property": "relaxed structure and formation energy", "method": {"name": "r²SCAN+U (U = 1 eV on V)", "program": "dft", "known_error": "On oxides and halides with a U in our tests, it missed measured formation enthalpies by 0.03 eV per atom and volumes by 1% on average. Its competing phases and elements may have used any of our builds. Put on one zero, their energies agreed within 0.13 meV per atom in nine of ten, but about one magnetic run in fifty ended in another state."}, "notes": ["A learned potential took the relaxation's first steps, and DFT finished it. No distortion of lower symmetry was looked for, except any that an order of spins or orbitals brings, so the crystal may be unstable against one.", "The hull is built from a list of measured and predicted phases of these elements, in the same method. Most of those were relaxed by a learned potential and then loosely by DFT, which in a few left the potential's cell as it was.", "The energies of the metals with a U, and of O₂, F₂ and Cl₂, each have a shift that is fitted to measured formation enthalpies.", "A label such as O1 counts that element's sites, in the structure's order.", "The formation energy is relative to bcc Nb, V's fitted energy and O₂'s fitted energy.", "In our tests on oxides, the gap in r²SCAN with a U missed measured ones by 0.5 eV on average, and was about as often too wide as too narrow.", "r²SCAN+U can choose the wrong magnetic order, or give one to a crystal that really has none."], "caution": "Some of these results are doubtful; see the notes after them.", "structure": {"cell": {"a": 5.502, "b": 5.526, "c": 9.658}, "sites": [["Nb", "4b", 0, 0.2287, 0.25], ["V", "4a", 0.7386, 0, 0], ["O", "8c", 0.0021, 0.2448, 0.0441], ["O", "8c", 0.2456, 0.5036, 0.7847]], "relaxed_in": "r²SCAN+U (U = 1 eV on V)", "before_relaxation": {"source": "a calculated one from the Materials Project", "space_group": "C222_1", "cell": {"a": 5.589, "b": 5.624, "c": 9.852}, "sites": [["Nb", "4b", 0, 0.2313, 0.25], ["V", "4a", 0.7427, 0, 0], ["O", "8c", 0.0055, 0.2445, 0.0458], ["O", "8c", 0.2452, 0.4993, 0.7864]]}}, "values": {"formation_energy_eV_per_atom": -2.772, "energy_above_hull_meV_per_atom": 62, "band_gap_eV": 0.12, "gap_is_direct": true, "least_direct_gap_eV": 0.12, "density_g_per_cm3": 4.7, "volume_Å3_per_atom": 12.24, "magnetic_order": "ferromagnetic", "kind_of_order_is_decided_in_this_method": true, "net_moment_μB_per_formula_unit": 2.0, "dimensions_of_bonding": 3, "is_polar": false, "nearest_neighbours_Å": {"Nb–O": 1.93, "V–O": 1.97}, "neighbours": {"Nb": "6 O (2 at 1.93, 2 at 1.99 and 2 at 2.03 Å) [NbO₆ octahedron, angles 78 to 101°]", "V": "6 O (2 at 1.97, 2 at 2.03 and 2 at 2.08 Å)", "O1": "2 V at 1.97 and 2.03 Å and 1 Nb at 1.99 Å", "O2": "2 Nb at 1.93 and 2.03 Å and 1 V at 2.08 Å"}, "shortest_distances_of_other_pairs_Å": {"Nb–V": 3.08, "Nb–Nb": 3.9, "V–V": 3.9}, "lowest_mixture_of_other_formulas": [{"formula": "Nb2O5", "space_group": "C2/c", "share_of_atoms": 0.583, "formation_energy_eV_per_atom": -2.995, "structure_is_from": "the Materials Project"}, {"formula": "V2O3", "space_group": "C2/c", "share_of_atoms": 0.417, "formation_energy_eV_per_atom": -2.517, "structure_is_from": "the Materials Project"}], "energy_above_that_mixture_meV_per_atom": 24}, "notes_on_the_results": {"notes": ["In a separate calculation of its elastic constants at 0 K, a strain lowered the structure's energy, so it came out mechanically unstable. These values are for it undistorted.", "Through its 6 O, Nb shares edges with 4 V, and corners with 4 Nb (Nb–O–Nb 160°). Through its 6 O, V shares edges with 4 Nb, and corners with 4 V (V–O–V 155°).", "The crystal lies 62 meV per atom above another structure of this formula, one from OQMD in space group C2/m. That structure has a formation energy of −2.834 eV per atom and 12.8 Å³ per atom, and is listed with 12 atoms in its primitive cell. On its own mesh of k-points, that structure's gap is 1.5 eV in r²SCAN+U (a full calculation may find another magnetic order, and a gap that differs by about 1 eV).", "Occupations of the d shells' natural orbitals, out of 1 for each spin, with U = 1 eV on V: V, majority 0.97 × 2, 0.28, 0.22, 0.17 and minority 0.21, 0.19, 0.10, 0.07 × 2.", "The electrons with a U may settle in several states, and this is the lowest that a search found in this cell.", "The band gap is direct, at Γ. Both edges of the gap belong to the majority spin."]}, "run_times": {"relaxation_and_ground_state": ["The learned potential PET-OMat, first guess at the structure, which DFT may not use (12 atoms): 8 s on 4 vCPUs (AMD EPYC).", "r²SCAN+U single point, 13 runs: from 10 s (12 atoms, 32 k-points, spin-polarised, light settings) to 43 s (24 atoms, 48 k-points, spin-polarised, light settings) on 4 vCPUs (AMD EPYC), summing to 4.9 min.", "r²SCAN+U single point, 6 runs (spin-polarised, light settings): from 17 s (24 atoms, 64 k-points) to 39 s (48 atoms, 24 k-points) on 16 vCPUs (AMD EPYC), summing to 2.5 min.", "r²SCAN+U search for the lowest filling of the orbitals, 2 runs (12 atoms, 16 k-points, spin-polarised, light settings): 9 to 52 s each on 4 vCPUs (AMD EPYC).", "r²SCAN+U relaxation, 3 runs (spin-polarised): from 33 s (12 atoms, 256 k-points, 3 steps) to 64 s (24 atoms, 128 k-points, 2 steps) on 16 vCPUs (AMD EPYC), summing to 2.4 min.", "r²SCAN+U single point with band energies, 4 runs (12 atoms, 256 k-points, spin-polarised): from 14 s (bands at 17 k-points) to 28 s (bands at 163 k-points) on 16 vCPUs (AMD EPYC), summing to 70 s.", "Together these used 2.0 vCPU-hours."]}}